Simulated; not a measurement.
{"formula": "BaHgSnS4", "space_group": "Ama2", "property": "large polarons", "method": {"name": "r²SCAN+rVV10, by Fröhlich's model and Feynman's solution of it, from the band masses, the Born charges and the vibrations at Γ, with the response to a field in r²SCAN", "program": "dft", "known_error": "In our tests on six simple semiconductors and halides, the electrons' coupling lay within 20% of the value that follows from measurements in five (listed by Devreese, arXiv:cond-mat/0004497) and was half of it in CuCl (whose measured phonon we took from memory), and holes, edges of d or f bands and compounds of Pb, Bi or Po weren't tested."}, "notes": ["Spin–orbit coupling is left out. Where an edge is made of the levels of Hg or Sn, other than s levels, it can change that carrier's mass severalfold, and the other values change with the mass.", "Masses are in electron masses, at the polar phonons' energy from each band edge, and α is the Fröhlich coupling. The model leaves out short-range forces, which can trap a carrier whatever its α.", "Here k is in the reciprocal vectors of the cell that is given.", "The remaining notes are on the crystal's structure and ground state.", "A measured crystal that otherwise matches it is reported with a distortion to a lower symmetry, which the calculated one lacks.", "The gap in r²SCAN+rVV10 is typically 20 to 30% too narrow, by our tests."], "caution": "Some of these results are doubtful; see the notes after them.", "structure": {"cell": {"a": 10.829, "b": 10.831, "c": 6.663}, "sites": [["Ba", "4a", 0, 0, 0], ["Hg", "4b", 0.25, 0.1749, 0.45], ["Sn", "4b", 0.25, 0.2875, 0.9853], ["S", "4b", 0.25, 0.0959, 0.7913], ["S", "4b", 0.25, 0.4477, 0.747], ["S", "8c", 0.079, 0.2658, 0.2151]], "relaxed_in": "r²SCAN+rVV10", "starting_structure": "a calculated one from the Materials Project"}, "values": {"electron_frohlich_coupling": null, "electron_polaron_binding_meV": null, "electron_polaron_mass_m_e": null, "hole_frohlich_coupling": null, "hole_polaron_binding_meV": null, "hole_polaron_mass_m_e": null, "mean_longitudinal_polar_phonon_meV": null}, "ground_state": {"method": "r²SCAN+rVV10", "program": "dft", "energy_above_hull_meV_per_atom": 4, "magnetic_order": "none"}, "notes_on_the_results": {"notes": ["A polar vibration is so soft that the coupling depends on small errors in the forces. The lowest polar one lies at 5 cm⁻¹, and its kinetic energy is 62% Hg and 19% Sn. Adding (2.5 meV)² to the square of each vibration's energy changes the coupling by more than our limit of 8%.", "ε∞ is 5.37 and ε₀ is too large to be sure of, and 1/ε∞ − 1/ε₀, as a mean over directions, is 0.145. The longitudinal polar modes that screen most lie between 1 and 43 meV. One mean stands for them only roughly. Of all this, only ε∞ counts as a value.", "Electrons, at Γ: the conductivity mass is 0.32, and α uses ⟨√m⟩² = 0.33. Summed over the polar modes, α is 4.33, and with a mean phonon of 9 meV the length √(ħ/2mω) is 36.3 Å. The polaron is bound by 40.0 meV, and its mass is 0.95. None of these numbers for the electrons counts as a value, since they rest on that soft vibration.", "Holes, at the zone-boundary point k = (0, 1, 0): the conductivity mass is 0.96, and α uses ⟨√m⟩² = 1.1. Summed over the polar modes, α is 8.37, and with a mean phonon of 8 meV the length √(ħ/2mω) is 20.3 Å. The polaron is bound by 85.0 meV, and its mass is 83. With the band's anisotropy, the coupling is taken to add to the polaron's mass as α = 9.54 would in a round band. By direction and band, the masses run from about 0.49 to 3.5 or more, so one mass stands for them only roughly. The polaron's binding and mass are unsure, since so strongly coupled a carrier may well trap itself and hop, which a large polaron's model doesn't describe. None of these numbers for the holes counts as a value, since they rest on that soft vibration, and since in r²SCAN+rVV10 another valley at Γ, or a flat stretch of the band, lies within 0.05 eV of their edge, and the model leaves that out.", "The lowest vibration at Γ, at 5 cm⁻¹, is too near zero to tell whether the crystal would distort.", "The stiffness against its softest strain is too small, or too uncertain, to tell whether the structure is mechanically stable."]}, "run_times": {"this_property": ["r²SCAN+rVV10 finite-difference Γ-point phonons with their ground state (14 atoms, 48 k-points): 2.0 min on 16 vCPUs (AMD EPYC).", "r²SCAN DFPT permittivity and Born charges with their ground state (14 atoms, 48 k-points, further k-points of its own for the field's response): 34 s on 16 vCPUs (AMD EPYC).", "r²SCAN+rVV10 single point with band energies, 2 runs (14 atoms, 32 k-points, bands at 56 k-points): 15 s each on 16 vCPUs (AMD EPYC).", "r²SCAN+rVV10 single point with band energies, 3 runs (14 atoms, 32 k-points): from 15 s (bands at 4 k-points) to 22 s (bands at 15 k-points) on 4 vCPUs (AMD EPYC), summing to 53 s.", "Together these used 53 vCPU-minutes."]}}